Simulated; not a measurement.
{"formula": "IrTe6Cl3", "space_group": "R-3c", "property": "lattice thermal conductivity", "of": {"temperature_K": 300}, "method": {"name": "the phonons' Boltzmann equation with three-phonon, four-phonon and isotope scattering, and wave-like tunnelling between branches, on forces from r²SCAN+rVV10", "program": "The DFT code, phono3py 4.13 and FourPhonon 1.3, with our own scripts for the force constants", "known_error": "In our test of r²SCAN+rVV10 near 300 K on 14 crystals of layers or chains, and none of molecules, it was typically a factor of 1.4 from the measured value, and mostly too high."}, "notes": ["The crystal is taken as perfectly ordered, and any mixing of its elements on one kind of site, as in a solid solution, would usually lower the conductivity, and greatly if their masses differ widely.", "The conductivity is a mean over directions, for the perfect lattice as it is at 0 K, whether or not that survives to this temperature.", "The force constants were fitted to the forces in 70 randomly displaced supercells, with Born charges found by perturbation theory with r²SCAN.", "Across weak bonds the value is the least sure: in three layered crystals, other random supercells moved it by 11 to 24%, and the ratio of the best direction to the worst by up to 37%.", "The strongest bonds set the cubic forces' share, which says little of a loosely held atom.", "The carriers' medians are weighted by the heat that each mode carries, and that of the free path needn't be the product of the other two. These medians follow whichever modes still carry the heat, so more scattering can raise them.", "The carriers' speed along a direction is only its part that way, and the figures that name no direction are of the mean.", "Branches are counted from the lowest at each wavevector.", "The phonons' mesh has 375 wavevectors, and a listed mode's share of the heat is that of all its equivalent wavevectors together. The modes nearest Γ also stand for the longer waves that the mesh misses, so their shares, and those of the lowest frequencies, depend on the mesh. The four-phonon rates are sampled at random, so the lifetime and share of a mode that is scattered mostly that way can be far off.", "Tunnelling between branches is in the conductivity, and is left out of the shares of the heat and of the medians.", "Wavevectors q are in the reciprocal axes of the conventional cell. After ≡ comes the shortest equivalent one.", "The values leave out spin–orbit coupling.", "The remaining notes are on the crystal's structure and ground state.", "In our tests on compounds of Rh, Ir, Pd, Pt or Au with oxygen or a halogen, the gap in r²SCAN+rVV10 was typically 30 to 50% narrower than HSE06's, which may itself be too wide.", "With spin–orbit coupling a gap in r²SCAN+rVV10 is usually too narrow, so it needn't be nearer the real one than the gap without."], "caution": "The crystal's structure or ground state is in some doubt; see the notes after the results.", "values": {"conductivity_W_per_m_K": 1.5, "conductivity_by_axis_W_per_m_K": {"a": 0.66, "b": 0.66, "c": 3.1}, "isotopically_pure_conductivity_W_per_m_K": 1.5, "conductivity_in_100_nm_grains_W_per_m_K": 1.2, "conductivity_by_axis_within_one_100_nm_grain_W_per_m_K": {"a": 0.47, "b": 0.47, "c": 2.6}, "frequency_below_which_heat_is_carried_in_100_nm_grains_cm-1": {"50%": 38, "90%": 96}, "percent_of_heat_by_the_lowest_three_branches_in_100_nm_grains": 46, "lattice_thermal_diffusivity_mm2_per_s": 1.1, "isochoric_heat_capacity_MJ_per_m3_K": 1.37, "heat_carriers": {"median_free_path_nm": 17, "median_speed_km_per_s": 1.7, "median_lifetime_ps": 8.5, "percent_of_heat_capacity_that_carries_half_the_heat": 1.9}, "heat_carriers_along_the_best_direction": {"median_speed_km_per_s": 1.7, "median_lifetime_ps": 6.9, "percent_of_heat_capacity_that_carries_half_the_heat": 1.9}, "heat_carriers_along_the_worst_direction": {"median_speed_km_per_s": 1.1, "median_lifetime_ps": 22, "percent_of_heat_capacity_that_carries_half_the_heat": 0.22}, "frequency_below_which_heat_is_carried_cm-1": {"50%": 29, "90%": 86}, "percent_of_heat_by_frequency_cm-1": {"0 to 20": 24, "20 to 40": 34, "40 to 60": 13, "60 to 80": 11, "80 to 100": 11, "100 to 120": 4, "over 120": 3}, "percent_of_heat_by_branch": {"1": 18, "2": 20, "3": 16, "4": 4, "5": 4, "6": 8, "7 to 60": 30}, "modes_that_carry_the_most_heat": [{"branch": 3, "at": "q = (1/5, 0, 0)", "equivalent_wavevectors": 6, "frequency_cm-1": 14, "speed_km_per_s": 2.5, "lifetime_ps": 43, "percent_of_heat": 3.6}, {"branch": 2, "at": "q = (1/5, 0, 0)", "equivalent_wavevectors": 6, "frequency_cm-1": 8, "speed_km_per_s": 1.6, "lifetime_ps": 76, "percent_of_heat": 2.6}, {"branch": 3, "at": "q = (0, 1/5, 1/5)", "equivalent_wavevectors": 6, "frequency_cm-1": 23, "speed_km_per_s": 3.1, "lifetime_ps": 20, "percent_of_heat": 2.6}, {"branch": 1, "at": "q = (0, 1/5, 1/5)", "equivalent_wavevectors": 6, "frequency_cm-1": 13, "speed_km_per_s": 2.0, "lifetime_ps": 38, "percent_of_heat": 2.1}, {"branch": 2, "at": "q = (1/5, 1/5, 1/5)", "equivalent_wavevectors": 12, "frequency_cm-1": 20, "speed_km_per_s": 1.7, "lifetime_ps": 31, "percent_of_heat": 2.1}, {"branch": 3, "at": "q = (1/5, 0, 1/5)", "equivalent_wavevectors": 6, "frequency_cm-1": 24, "speed_km_per_s": 2.8, "lifetime_ps": 18, "percent_of_heat": 2.0}, {"branch": 3, "at": "q = (0, 0, 1/5)", "equivalent_wavevectors": 2, "frequency_cm-1": 22, "speed_km_per_s": 3.2, "lifetime_ps": 29, "percent_of_heat": 2.0}, {"branch": 2, "at": "q = (2/5, 1/5, 1/5)", "equivalent_wavevectors": 12, "frequency_cm-1": 23, "speed_km_per_s": 1.9, "lifetime_ps": 22, "percent_of_heat": 1.4}], "heat_capacity_weighted_anharmonic_linewidth_percent_of_frequency": 2.7, "cubic_forces_at_classical_thermal_displacements_percent_of_harmonic": 17, "four_phonon_percent_of_heat_carrying_phonons_scattering": 18, "tunnelling_percent_of_conductivity": 10}, "structure": {"cell": {"a": 14.407, "c": 9.726}, "sites": [["Ir", "6a", 0, 0, 0.25], ["Te", "36f", 0.0785, 0.1762, 0.0949], ["Cl", "18e", 0.7312, 0, 0.25]], "relaxed_in": "r²SCAN+rVV10", "starting_structure": "a calculated one from the Materials Project"}, "ground_state": {"method": "r²SCAN+rVV10", "program": "dft", "energy_above_hull_meV_per_atom": 0, "magnetic_order": "none"}, "notes_on_the_results": {"notes": ["The conductivity would be 24% higher without four-phonon scattering, and unchanged in the relaxation-time approximation.", "Our own correction for the longest sound waves, which phono3py's mesh samples poorly, gives 8% of the conductivity.", "The grains' walls are taken to scatter every phonon. The conductivity in grains includes 0.14 W/(m K) of tunnelling, which was calculated again with the walls' scattering added to the modes' widths. The values by axis within one grain include tunnelling.", "Tunnelling isn't calculated again for the mean values without four-phonon scattering and with one isotope of each element, but is held at 0.14 W/(m K).", "By the fitted force constants, the lowest optical mode at Γ is 22 cm⁻¹, moving the atoms mostly perpendicular to c, with 74% of its kinetic energy on Te and 26% on Cl; and the lowest mode of the waves that double the cell, at q = (0, 1/2, 1) ≡ (1/2, 1/2, 0), is 10 cm⁻¹, moving the atoms mostly along c, with 76% of its kinetic energy on Te and 19% on Ir. Under 40 cm⁻¹ the fit can be off by tens of cm⁻¹, and can hide a weak instability. A mode can be low because its atoms are heavy, so these shares needn't show which atom is held most loosely.", "A separate calculation of its harmonic spectrum, by frozen waves, found no imaginary mode at its own wavevectors.", "The remaining notes are on the crystal's structure and ground state.", "The ground state's band edges weren't searched for again with spin–orbit coupling, so its gap with that may be too wide."]}, "run_times": {"this_property": ["Drawing of randomly displaced supercells: 2 s on 4 vCPUs (AMD EPYC).", "r²SCAN+rVV10 single point, 74 runs: from 12 s (60 atoms, 4 k-points) to 78 s (100 atoms, 12 k-points) on 16 vCPUs (AMD EPYC), summing to 36 min.", "r²SCAN DFPT permittivity and Born charges with their ground state (20 atoms, 3×3×3 k-mesh, further k-points of its own for the field's response): 67 s on 16 vCPUs (AMD EPYC).", "phono3py and FourPhonon, phonon Boltzmann transport with three-phonon scattering and randomly sampled four-phonon processes, after a fit of force constants to given forces (20 atoms, 375 three-phonon q-points): 3.4 min on 16 vCPUs (Intel Xeon).", "Together these used 11 vCPU-hours."]}}